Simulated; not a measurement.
{"formula": "BaAgBi3", "space_group": "Pmn2_1", "property": "plasma frequency and Fermi velocity", "method": {"name": "r²SCAN+rVV10", "program": "The DFT code and BoltzTraP2 26.3.1", "known_error": "In our tests on 28 metals, its plasma frequencies missed the measured ones by 13% in the median and were mostly too high, most of all in the magnets Fe and FeSn, at 1.7 and 2.6 times the measured."}, "notes": ["BoltzTraP2 interpolated the bands from 305 irreducible k-points. The sums over the Fermi surface are at 300 K, without spin–orbit coupling. The plasma frequency is Drude's, unscreened. All electrons are taken to have one mean free path λ, which isn't calculated. Correlations that make electrons heavier are left out."], "structure": {"cell": {"a": 6.847, "b": 6.914, "c": 6.891}, "sites": [["Ba", "2a", 0, 0.2326, 0], ["Ag", "2a", 0, 0.6283, 0.3222], ["Bi", "2a", 0, 0.9133, 0.6207], ["Bi", "4b", 0.2451, 0.2912, 0.479]], "relaxed_in": "r²SCAN+rVV10", "starting_structure": "a calculated one from the Alexandria database"}, "values": {"plasma_frequency_eV": 2.93, "rms_fermi_velocity_1e5_m_per_s": 4.96, "resistivity_times_mean_free_path_1e-16_ohm_m2": 30.8, "lowest_plasma_frequency_eV": 2.71, "highest_plasma_frequency_eV": 3.19, "resistivity_times_mean_free_path_along_best_axis_1e-16_ohm_m2": 25.5, "resistivity_times_mean_free_path_along_worst_axis_1e-16_ohm_m2": 35.8}, "ground_state": {"method": "r²SCAN+rVV10", "program": "dft", "energy_above_hull_meV_per_atom": 93, "magnetic_order": "none"}, "notes_on_the_results": {"notes": ["The plasma frequency is 3.19 eV along a, 2.89 along c and 2.71 along b, with a root mean square of 2.93. On their own k-mesh, these sums have 0.44 states per eV and atom at the Fermi level.", "The resistivity times λ is 25.5 × 10⁻¹⁶ Ω m² along a, 33.1 along c and 35.8 along b, with a harmonic mean of 30.8."]}, "run_times": {"this_property": ["r²SCAN+rVV10 single point with band energies, 5 runs (10 atoms, 128 k-points): from 17 s (bands at 54 k-points) to 39 s (bands at 320 k-points) on 16 vCPUs (AMD EPYC), summing to 2.5 min.", "BoltzTraP2, band interpolation and Boltzmann transport, 3 runs (10 atoms): from 3 s (5 bands, 54 irreducible k-points) to 5 s (6 bands, 305 irreducible k-points) on 4 vCPUs (Intel Xeon), summing to 12 s.", "Together these used 41 vCPU-minutes."]}}